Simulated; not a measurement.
{"formula": "Sn(HF2)F3", "space_group": "C2/c", "property": "relaxed structure and formation energy", "method": {"name": "r²SCAN+rVV10", "program": "dft", "known_error": "On molecular and organic crystals with hydrogen in our tests, none with a Hubbard U, it put 14 formation energies 0.1 eV per atom below their measured enthalpies, and made volumes 5% too small, on average. Its competing phases and elements may have used any of our builds. Put on one zero, their energies agreed within 0.13 meV per atom in nine of ten, but about one magnetic run in fifty ended in another state."}, "notes": ["A learned potential took the relaxation's first steps, and DFT finished it. No distortion of lower symmetry was looked for, except any that an order of spins or orbitals brings, so the crystal may be unstable against one.", "The values with spin–orbit coupling rest on a further run, with no atom moved. All the others leave it out.", "The hull is built from a list of measured and predicted phases of these elements, in the same method. Most of those were relaxed by a learned potential and then loosely by DFT, which in a few left the potential's cell as it was.", "A label such as F1 counts that element's sites, in the structure's order.", "The formation energy is relative to grey Sn, H₂ molecules and F₂ molecules.", "Our list of phases has no other structure of this formula, so none was compared.", "The gap of a halide in r²SCAN+rVV10 is typically 25 to 35% too narrow, by our tests."], "structure": {"cell": {"a": 9.324, "b": 5.517, "c": 7.697, "beta": 121.61}, "sites": [["Sn", "4a", 0, 0, 0], ["H", "4e", 0, 0.3424, 0.25], ["F", "4e", 0, 0.868, 0.25], ["F", "8f", 0.0555, 0.3232, 0.4215], ["F", "8f", 0.2311, 0.0762, 0.1676]], "relaxed_in": "r²SCAN+rVV10", "before_relaxation": {"source": "a calculated one from the Alexandria database", "space_group": "C2/c", "cell": {"a": 9.668, "b": 6.163, "c": 7.823, "beta": 119.85}, "sites": [["Sn", "4a", 0, 0, 0], ["H", "4e", 0, 0.3167, 0.25], ["F", "4e", 0, 0.8782, 0.25], ["F", "8f", 0.0383, 0.3025, 0.415], ["F", "8f", 0.2252, 0.0476, 0.1546]]}}, "values": {"formation_energy_eV_per_atom": -2.343, "energy_above_hull_meV_per_atom": 46, "cohesive_energy_eV_per_atom": 3.8, "band_gap_eV": 5.02, "gap_is_direct": true, "least_direct_gap_eV": 5.02, "density_g_per_cm3": 4.23, "volume_Å3_per_atom": 12.04, "magnetic_order": "none", "formation_energy_with_spin_orbit_eV_per_atom": -2.339, "band_gap_with_spin_orbit_eV": 5.02, "least_direct_gap_with_spin_orbit_eV": 5.02, "dimensions_of_bonding": 1, "is_polar": false, "nearest_neighbours_Å": {"H–F": 1.14, "Sn–F": 1.89}, "neighbours": {"Sn": "6 F (2 at 1.89, 2 at 2.03 and 2 at 2.06 Å) [SnF₆ octahedron, angles 85 to 95°]", "H": "2 F at 1.14 Å (169° apart)", "F1": "2 Sn at 2.06 Å (139° apart)", "F2": "1 H at 1.14 Å and 1 Sn at 2.03 Å", "F3": "1 Sn at 1.89 Å"}, "shortest_distances_of_other_pairs_Å": {"Sn–Sn": 3.85}, "lowest_mixture_of_other_formulas": [{"formula": "SnF4", "space_group": "I4/mmm", "share_of_atoms": 0.714, "formation_energy_eV_per_atom": -2.673, "structure_is_from": "the Materials Project"}, {"formula": "HF", "space_group": "Cmc2_1", "share_of_atoms": 0.286, "formation_energy_eV_per_atom": -1.678, "structure_is_from": "our own calculations"}], "energy_above_that_mixture_meV_per_atom": 46}, "notes_on_the_results": {"notes": ["Through its 6 F, Sn shares corners with 2 Sn (Sn–F–Sn 139°).", "The strongest bonds, judged by their lengths, form chains, and the shortest contact between those is H–F at 2.59 Å. Between atoms other than H it is F–F at 2.76 Å.", "No moments survive from a start with parallel spins.", "The band gap is direct, at Γ."]}, "run_times": {"relaxation_and_ground_state": ["The learned potential PET-MAD, first guess at the structure, which DFT may not use (14 atoms): 13 s on 4 vCPUs (AMD EPYC).", "r²SCAN+rVV10 single point, 2 runs (14 atoms): 8 s (45 k-points) and 23 s (48 k-points, spin-polarised) on 4 vCPUs (Intel Xeon).", "r²SCAN+rVV10 relaxation, 3 runs (14 atoms): from 4 s (63 k-points, 2 steps) to 12 s (240 k-points, 2 steps) on 16 vCPUs (Intel Xeon), summing to 26 s.", "r²SCAN+rVV10 single point with band energies (14 atoms, 63 k-points, bands at 113 k-points): 8 s on 16 vCPUs (Intel Xeon).", "r²SCAN+rVV10 single point with band energies (14 atoms, 63 k-points, bands at 5 k-points): 12 s on 4 vCPUs (Intel Xeon).", "r²SCAN+rVV10+SOC single point with band energies (14 atoms, 45 k-points, bands at 11 k-points): 8 s on 16 vCPUs (Intel Xeon).", "Together these used 15 vCPU-minutes."]}}